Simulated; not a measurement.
{"formula": "Pd3Bi2As2", "space_group": "P2_1/c", "property": "orbital make-up of the electronic states", "method": {"name": "r²SCAN, with Löwdin's projections of the states", "program": "our DFT code", "known_error": "In our tests on 61 crystals, our DFT code and VASP agreed within 0.05 eV on a centre and 1 point on a share nine times in ten, but another choice of orbitals often changes a share by 10 to 60% of itself, and typically moves a centre by 0.1 eV, or by 0.3 for an early metal's d and 0.7 for a metal's p."}, "notes": ["Our DFT code projects the states on free atoms' orbitals, made orthogonal by Löwdin's method, and our own script averages over energy, so counts and shares are approximate.", "A shell's centre is the mean energy of the middle 80% of its filled states, over all its element's atoms, and its marks are the means around their 10% and 90% points. Its count includes its share of the bonds, so a formally empty shell has one too.", "Energies are from the Fermi level, and states are counted down to −12 eV, or −17 for Bi 6s, Bi 6p, As 4s and As 4p. A shell may have gaps between its marks, so its centre is a mean and needn't be a level. Weight in a distant band can pull a mark far out, and the centre too.", "Densities of states are of both spins, and are converged to about 5%, except beside narrow peaks and in dips. Those at the Fermi level are averaged over about 0.1 eV, so beside a steep edge they take in its tail.", "The rest of the states lies in shells that aren't named, such as most elements' outer s, or in no orbital, as between the atoms. Most metals' empty p shells aren't projected on, so their neighbours' counts and shares take in part of that weight.", "These states are calculated without spin–orbit coupling, which would split Bi 6p."], "values": {"filled_shells": {"Pd 4d": {"electrons_per_atom": 9.2, "centre_eV": -3.67, "lower_mark_eV": -5.3, "upper_mark_eV": -1.9}, "Bi 6s": {"electrons_per_atom": 1.9, "centre_eV": -11.0, "lower_mark_eV": -12.4, "upper_mark_eV": -5.1}, "Bi 6p": {"electrons_per_atom": 3.0, "centre_eV": -3.18, "lower_mark_eV": -6.1, "upper_mark_eV": -0.6}, "As 4s": {"electrons_per_atom": 1.7, "centre_eV": -11.27, "lower_mark_eV": -12.4, "upper_mark_eV": -5.0}, "As 4p": {"electrons_per_atom": 3.4, "centre_eV": -3.62, "lower_mark_eV": -5.7, "upper_mark_eV": -0.7}}, "states_at_the_fermi_level_per_eV_per_atom": 0.5, "mean_states_per_eV_per_atom_in_ranges_from_the_fermi_level": {"−1.5 to 0 eV": 0.5, "−0.3 to 0 eV": 0.44, "0 to 0.3 eV": 0.5, "0 to 1.5 eV": 0.48}, "shares_at_the_fermi_level_percent": {"As 4p": 36, "Bi 6p": 28, "Pd 4d": 25, "As 4s": 4, "Bi 6s": 3, "the rest": 5}, "states_at_the_fermi_level_per_eV_per_atom_of_its_element": {"Pd 4d": 0.29, "Bi 6s": 0.046, "Bi 6p": 0.48, "As 4s": 0.061, "As 4p": 0.63}}, "structure": {"cell": {"a": 6.639, "b": 7.109, "c": 6.877, "beta": 111.69}, "sites": [["Pd", "2a", 0, 0, 0], ["Pd", "4e", 0.3148, 0.0288, 0.7959], ["Bi", "4e", 0.1487, 0.6517, 0.903], ["As", "4e", 0.3547, 0.1591, 0.1523]], "relaxed_in": "r²SCAN", "starting_structure": "a calculated one from the Alexandria database"}, "ground_state": {"method": "r²SCAN", "program": "our DFT code", "energy_above_hull_meV_per_atom": 91, "magnetic_order": "none"}, "notes_on_the_results": {"notes": ["Within 1.5 eV of the Fermi level the density of states, per eV and atom and averaged over about 0.1 eV, is highest (0.59) at −1.30 eV. Within 1.5 eV of the Fermi level it is lowest (0.39) at −0.30 eV."]}, "run_times": {"this_property": ["Our DFT code, r²SCAN single point with density of states (14 atoms, 180 k-points, 1,210-point k-mesh for the density of states): 2.1 min on 16 vCPUs (Intel Xeon)."]}}